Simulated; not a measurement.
{"title": "Electromigration barriers: the Al vacancy on Al2Lu(110)", "crystal": {"formula": "Al2Lu", "structure": "C15", "space group": "Fd-3m (227)", "r²SCAN conventional cell's edges in Å, and its angles": [7.704, 7.704, 7.704, 90.0, 90.0, 90.0]}, "face": "An ideal cut, bare and relaxed, with no search for a reconstruction or segregation. It has Al and Lu outermost. Of this plane's 2 ideal cuts it's the lowest in r²SCAN, at the exact composition. Those cuts are all between whole layers. A face with only part of its top layer wasn't among them, and can be lower.", "method": "Plane-wave PAW DFT, in a periodic slab of 96 atoms, 9.5 Å thick, with its lowest layers held, about 15 Å of vacuum and a dipole correction, at the perfect crystal's lattice at 0 K, with no spin–orbit coupling or zero-point energy. The learned potential PET-MAD proposed the starting structures, and gives none of the values. Structures and vibrations are r²SCAN's, without spin, with 0.25 eV of Gaussian smearing and k-points about 0.24 Å⁻¹ apart. Energies are single points on an interpolated mesh that is twice as fine, extrapolated from 0.15 eV of smearing to none, each with a search for lower electronic and magnetic states at 0.41 Å⁻¹. PBEsol and RPBE take those structures, scaled to their own volumes of the crystal. The smooth cutoff's middle is 360 eV in r²SCAN and 360 eV in the others. The vibrations of form 3, form 2, the saddle of hop 3, the saddle of hop 4 and the saddle of hop 10 were run separately, in 37 minutes on an H100, and aren't among its listed runs.", "lab_check": "This method missed its lab check. The main method differed from 11 measured barriers of a metal's own adatom, on faces of Al, Cu, Ir, Rh and W, by 22% on average (9 too high), and gave no value for 1 more. Our limit for passing is 20%. Vacancies, formation energies and compounds' faces are unchecked.", "our_tests": "In r²SCAN, on pure metals, larger slabs moved 47 defects' easiest barriers on average by 5% of their mean size (0.29 eV at most, and 8 by over 10%), their formation energies by 10% (0.22 eV, and 22), and 39 activation energies by 4% (0.28 eV, and 7). Denser k-points moved barriers and activation energies by under 1% on average, and δD's prefactor by up to twofold. Compounds' faces weren't tested so. A search can miss a lower form or route. ", "about": "As this defect travels it carries 1 Al atom the other way. A migration barrier is the highest saddle of the lowest route found on which the defect advances without end, over the lowest form that has the same atoms, which needn't lie on that route. How much it carries depends on its number too, so the activation energy adds its formation energy, with atoms taken from or given to the bulk. That is an effective energy at 300 °C, with the chemical potentials that the bulk's single defects set at the exact composition. δD is its number per area in equilibrium, with its vibrations' entropy, times its diffusion coefficient and an atom's volume, on a terrace with no steps or thermal expansion. Neither δD nor the activation energy is given where it forms for under 0.15 eV in this slab, since a face with so cheap a defect wouldn't stay as it was cut. Rates are from classical harmonic transition-state theory, with the forms in equilibrium with each other, and are poor for barriers under about 0.15 eV. All methods use r²SCAN's vibrations of all the free atoms, in which any mode under 0.6 THz counts as that, but for a saddle's unstable one. Diffusion is that of a walk on the listed hops. A hop with no prefactor of its own takes that of r²SCAN's limiting one, and a form with no vibrations of its own takes the entropy of r²SCAN's lowest. The walk's count of parallel paths can be threefold off. The temperatures stand for a working chip, an accelerated test and the hottest step in making its wiring, at zero pressure. The current's force isn't calculated here. Lengths are in Å, volumes in Å³, charges in e and moments in μB. Bader charges are rough, and are left out where the program found their basins unstable. In r²SCAN the Al vacancy on (110) rests at 0 K as Al vacancy, Al on Lu's site and Lu on Al's site, which is 0.09 eV lower, and its barrier counts from there.", "search": {"about": "The potential tried hops of near atoms of either element into an empty site, and of two in a chain where one alone fell back. The defect had to stay within about 5 Å across, with at most three further misplaced atoms or empty sites, and no deeper than 1.6 Å. That width left out its displaced neighbours. It sought no saddle over 7 eV. r²SCAN screened the likely hops by single points, and refined the lowest routes by climbing-image elastic bands.", "on the potential": {"forms": 30, "elastic bands": 111}, "in r²SCAN": {"single points": 27, "relaxations": 10, "elastic bands": 13}}, "supercell": [[10.8946, -7.7037, 0.0], [10.8946, 7.7037, 0.0], [0.0, 0.0, 25.0]], "top layers of the clean face, in r²SCAN": {"Al": {"mean Bader charge": -0.66}, "Lu": {"mean Bader charge": 1.1}}, "forms, with energies over each method's lowest": [{"form": 1, "energy, eV": {"r²SCAN": 0.0, "PBEsol": 0.0, "RPBE": 0.0}, "in r²SCAN": {"parts": [{"part": "Al vacancy", "site's depth under the top": 0.0, "neighbours": {"Lu": "1 at 2.45, 2 at 3.15, 1 at 3.21", "Al": "1 at 2.54, 1 at 2.66, 1 at 2.76, 1 at 3.39"}, "neighbours in the perfect cell": {"Al": "2 at 2.68, 2 at 2.72", "Lu": "2 at 3.13, 2 at 3.18"}, "neighbours' mean Bader charges": {"Lu": 1.16, "Al": -0.84}}, {"part": "Al on Lu's site", "site's depth under the top": 0.1, "neighbours": {"Al": "1 at 2.78, 1 at 2.80, 1 at 2.84, 1 at 2.95, 1 at 3.08", "Lu": "1 at 3.03, 1 at 3.11, 1 at 3.15, 1 at 3.17"}, "Bader charge": -0.72}, {"part": "Lu on Al's site", "site's depth under the top": 0.0, "neighbours": {"Al": "2 at 2.90, 1 at 3.05, 1 at 3.11", "Lu": "1 at 3.33, 1 at 3.56, 1 at 3.63"}, "Bader charge": 1.1}], "the parts' distances from each other, from an antisite's lattice site": [3.13, 2.72, 3.13], "structure": {"elements, in order": "Al24Lu8Al39Lu24", "positions": [[10.8946, -2.8889, 6.5], [2.7237, 0.963, 6.5], [14.9801, -0.963, 7.8618], [12.2565, -0.963, 7.8618], [2.7237, 0.963, 9.2237], [10.8946, -2.8889, 9.2237], [16.3419, -2.8889, 6.5], [8.171, 0.963, 6.5], [9.5328, 6.7407, 7.8618], [17.7038, -0.963, 7.8618], [8.171, 0.963, 9.2237], [16.3419, -2.8889, 9.2237], [10.8946, 4.8148, 6.5], [13.6183, 0.963, 6.5], [4.0855, -0.963, 7.8618], [1.3618, -0.963, 7.8618], [13.6183, 0.963, 9.2237], [10.8946, 4.8148, 9.2237], [5.4473, -2.8889, 6.5], [19.0656, 0.963, 6.5], [9.5328, -0.963, 7.8618], [6.8091, -0.963, 7.8618], [19.0656, 0.963, 9.2237], [5.4473, -2.8889, 9.2237], [10.8946, -5.7777, 7.8618], [13.6183, -3.8518, 7.8618], [5.4473, 1.9259, 7.8618], [8.171, 3.8518, 7.8618], [10.8946, 1.9259, 7.8618], [13.6183, 3.8518, 7.8618], [16.3419, 1.9259, 7.8618], [8.171, -3.8518, 7.8618], [12.2536, -4.8199, 10.5998], [4.0863, 2.8883, 10.6037], [10.8907, -2.8892, 11.938], [2.7321, 0.962, 11.9488], [14.9997, -0.941, 13.2336], [12.2359, -0.9288, 13.2086], [2.7255, 0.9521, 14.7957], [10.8637, -2.8852, 14.7238], [2.7254, 5.9554, 15.5025], [6.81, 2.8848, 10.608], [9.5379, 2.8865, 10.5958], [16.3333, -2.9127, 11.9842], [8.1751, 0.9582, 11.9701], [9.5269, 6.7393, 13.3481], [17.6834, -1.0, 13.3598], [8.2366, 0.8747, 14.838], [16.2466, -2.9329, 14.8742], [6.8459, 2.8681, 15.9986], [9.5593, 2.8575, 16.023], [12.2582, 2.8963, 10.5938], [14.9839, 2.8938, 10.5928], [10.9047, 4.8205, 11.9648], [13.6235, 0.9812, 11.9312], [4.0924, -0.9493, 13.3378], [1.3652, -0.9532, 13.3427], [13.623, 0.9767, 14.7059], [10.8986, 4.8438, 14.8278], [12.2759, 2.8646, 16.0217], [14.9737, 2.8702, 16.0247], [6.8041, -4.8213, 10.6008], [9.5289, -4.8251, 10.6078], [5.4405, -2.8851, 11.963], [19.0515, 0.9498, 11.9821], [9.5442, -0.9812, 13.3308], [6.8174, -0.9606, 13.3414], [19.0146, 0.8824, 14.8471], [5.4515, -2.853, 14.828], [6.8009, -4.8427, 16.0132], [9.5477, -4.8275, 16.0634], [13.6223, -1.9425, 10.5957], [10.8863, -7.6861, 10.6358], [10.9154, -5.7573, 13.3626], [13.6042, -3.8098, 13.2878], [12.5683, -4.55, 16.3617], [10.8728, -7.6495, 15.9506], [8.1696, 5.7586, 10.6303], [5.4545, 0.0157, 10.633], [5.4599, 1.9335, 13.3463], [8.2156, 3.8328, 13.2835], [8.127, 5.6575, 15.9278], [5.4677, 0.0576, 15.9415], [13.621, 5.771, 10.6231], [10.8845, 0.0288, 10.583], [10.9231, 1.909, 13.3052], [13.6252, 3.8815, 13.2897], [13.6226, 5.723, 15.9183], [11.0257, -0.0166, 15.9254], [8.1674, -1.9473, 10.618], [16.3498, 0.0163, 10.5963], [16.3212, 1.9054, 13.3122], [8.1292, -3.8734, 13.297], [8.206, -2.029, 15.9296], [16.2256, -0.0036, 15.9341]]}}}, {"form": 2, "energy, eV": {"r²SCAN": 0.05, "PBEsol": 0.17, "RPBE": 0.05}, "in r²SCAN": {"parts": [{"part": "Lu vacancy", "site's depth under the top": 0.1}, {"part": "Lu on Al's site", "site's depth under the top": 0.0}], "the parts' distances from each other, from an antisite's lattice site": [3.13], "its vibrations' entropy over form 1's, in k": -1.1, "its share of these defects at 300 °C": 0.1}}, {"form": 3, "energy, eV": {"r²SCAN": 0.09, "PBEsol": 0.06, "RPBE": 0.07}, "in r²SCAN": {"parts": [{"part": "Al vacancy", "site's depth under the top": 0.0}], "its vibrations' entropy over form 1's, in k": -1.1, "its share of these defects at 300 °C": 0.02}}, {"form": 4, "energy, eV": {"r²SCAN": 0.99, "PBEsol": 0.95, "RPBE": 0.89}, "in r²SCAN": {"parts": [{"part": "Lu vacancy", "site's depth under the top": 0.1}, {"part": "Lu on Al's site", "site's depth under the top": 1.2, "moment": -0.15}], "the parts' distances from each other, from an antisite's lattice site": [3.06]}}, {"form": 5, "energy, eV": {"r²SCAN": 1.0, "PBEsol": 0.89, "RPBE": 0.87}, "in r²SCAN": {"parts": [{"part": "Al vacancy", "site's depth under the top": 1.2}]}}, {"form": 6, "energy, eV": {"r²SCAN": 1.17, "PBEsol": 1.08, "RPBE": 1.04}, "in r²SCAN": {"parts": [{"part": "Lu vacancy", "site's depth under the top": 0.1}, {"part": "Lu on Al's site", "site's depth under the top": 1.2}], "the parts' distances from each other, from an antisite's lattice site": [3.12]}}, {"form": 7, "energy, eV": {"r²SCAN": 1.38, "PBEsol": 1.29, "RPBE": 1.17}, "in r²SCAN": {"parts": [{"part": "Lu vacancy", "site's depth under the top": 0.1}, {"part": "Al on Lu's site", "site's depth under the top": 0.1}, {"part": "Lu on Al's site", "site's depth under the top": 1.2, "moment": -0.11}, {"part": "Lu on Al's site", "site's depth under the top": 1.2}], "the parts' distances from each other, from an antisite's lattice site": [3.42, 3.12, 3.06, 3.06, 3.12, 4.64], "other atoms far off any site, with that distance": [["Lu", 0.73], ["Lu", 0.6]]}}, {"form": 8, "energy, eV": {"r²SCAN": 2.07, "PBEsol": 1.84, "RPBE": 1.83}, "in r²SCAN": {"parts": [{"part": "Al vacancy", "site's depth under the top": 1.2}, {"part": "Al on Lu's site", "site's depth under the top": 0.1}, {"part": "Lu on Al's site", "site's depth under the top": 1.2}], "the parts' distances from each other, from an antisite's lattice site": [3.06, 4.64, 3.12]}}, {"form": 9, "energy, eV": {"r²SCAN": 2.09, "PBEsol": 1.89, "RPBE": 1.8}, "in r²SCAN": {"parts": [{"part": "Al vacancy", "site's depth under the top": 1.2}, {"part": "Al on Lu's site", "site's depth under the top": 0.1}, {"part": "Lu on Al's site", "site's depth under the top": 1.2}], "the parts' distances from each other, from an antisite's lattice site": [3.12, 4.64, 3.06]}}], "hops, with energies likewise": [{"hop": 1, "from form": 1, "to form": 1, "moves": ["Lu goes 2.1 Å, from Al's site to Al's site"], "saddle, eV": {"r²SCAN": 0.33, "PBEsol": 0.29, "RPBE": 0.32}}, {"hop": 2, "from form": 3, "to form": 3, "moves": ["Al goes 2.83 Å, from Al's site to Al's site"], "saddle, eV": {"r²SCAN": 1.0, "PBEsol": 0.87, "RPBE": 0.84}, "r²SCAN Vineyard prefactor from form 1, THz": 6.1}, {"hop": 3, "from form": 2, "to form": 3, "moves": ["Lu goes 3.04 Å, from Al's site to Lu's site"], "saddle, eV": {"r²SCAN": 1.0, "PBEsol": 0.97, "RPBE": 0.88}, "r²SCAN Vineyard prefactor from form 1, THz": 4.2}, {"hop": 4, "from form": 2, "to form": 1, "moves": ["Al goes 3.49 Å, from Al's site to Lu's site"], "saddle, eV": {"r²SCAN": 1.03, "PBEsol": 1.07, "RPBE": 0.89}, "r²SCAN Vineyard prefactor from form 1, THz": 10.0}, {"hop": 5, "from form": 3, "to form": 5, "moves": ["Al goes 2.39 Å, from Al's site to Al's site"], "saddle, eV": {"r²SCAN": 1.12, "PBEsol": 1.0, "RPBE": 0.99}}, {"hop": 6, "from form": 6, "to form": 5, "moves": ["Lu goes 2.95 Å, from Al's site to Lu's site"], "saddle, eV": {"r²SCAN": 1.42, "PBEsol": 1.24, "RPBE": 1.25}}, {"hop": 7, "from form": 4, "to form": 5, "moves": ["Lu goes 2.77 Å, from Al's site to Lu's site"], "saddle, eV": {"r²SCAN": 1.65, "PBEsol": 1.5, "RPBE": 1.45}}, {"hop": 8, "from form": 8, "to form": 7, "moves": ["Lu goes 2.45 Å, from Lu's site to Al's site"], "saddle, eV": {"r²SCAN": 2.12, "PBEsol": 1.88, "RPBE": 1.86}}, {"hop": 9, "from form": 9, "to form": 4, "moves": ["Al goes 2.88 Å, from Lu's site to Al's site"], "saddle, eV": {"r²SCAN": 2.21, "PBEsol": 1.99, "RPBE": 1.88}}, {"hop": 10, "from form": 7, "to form": 9, "moves": ["Lu goes 2.4 Å, from Al's site to Lu's site"], "saddle, eV": {"r²SCAN": 2.26, "PBEsol": 2.07, "RPBE": 1.97}, "r²SCAN Vineyard prefactor from form 1, THz": 71.0}, {"hop": 11, "from form": 6, "to form": 8, "moves": ["Al goes 3.2 Å, from Al's site to Lu's site"], "saddle, eV": {"r²SCAN": 2.41, "PBEsol": 2.16, "RPBE": 2.09}, "r²SCAN Vineyard prefactor from form 1, THz": 26.0}], "directions": {"along [-110]": {"the hops in one period of r²SCAN's route, each in some orientation and sense": [2, 2], "limiting hop": {"r²SCAN": 2, "PBEsol": 2, "RPBE": 2}, "migration barrier, eV": {"r²SCAN": 1.0, "PBEsol": 0.87, "RPBE": 0.84, "spread": "0.15 eV, or 17% of their mean size"}, "form 1 isn't on this route, whose barrier from its own lowest form is, in eV": {"r²SCAN": 0.9, "PBEsol": 0.8, "RPBE": 0.77}, "activation energy, with its formation, eV": {"r²SCAN": 1.78, "PBEsol": 1.7, "RPBE": 1.53, "spread": "0.24 eV, or 15% of their mean size"}, "rates": {"r²SCAN unstable mode, i THz": 3.9, "r²SCAN Vineyard prefactor from form 1, in the fixed cell, THz": 6.1, "log10 of the passages over one such saddle each way, per second, over the number of defects in the lowest form": {"100 °C": {"r²SCAN": -0.7, "PBEsol": 1.1, "RPBE": 1.4, "spread": 2.1}, "300 °C": {"r²SCAN": 4.0, "PBEsol": 5.1, "RPBE": 5.4, "spread": 1.4}, "400 °C": {"r²SCAN": 5.3, "PBEsol": 6.3, "RPBE": 6.5, "spread": 1.2}}}, "log10 of the defect's own diffusion coefficient at 300 °C, in cm²/s": {"r²SCAN": -11.4, "PBEsol": -10.3, "RPBE": -10.1}, "log10 of δD, in cm³/s": {"100 °C": {"r²SCAN": -33.2, "PBEsol": -32.2, "RPBE": -30.0, "spread": 3.2}, "300 °C": {"r²SCAN": -24.8, "PBEsol": -24.2, "RPBE": -22.7, "spread": 2.1}, "400 °C": {"r²SCAN": -22.5, "PBEsol": -22.0, "RPBE": -20.7, "spread": 1.8}}, "limiting saddle, in r²SCAN": {"moving atoms": [{"element": "Al", "off the straight line": 0.2, "neighbours": {"Al": "1 at 2.54, 2 at 3.46", "Lu": "1 at 2.90, 1 at 3.02"}}], "structure": {"elements, in order": "Al24Lu8Al39Lu24", "positions": [[10.8946, -2.8889, 6.5], [2.7237, 0.963, 6.5], [14.9801, -0.963, 7.8618], [12.2565, -0.963, 7.8618], [2.7237, 0.963, 9.2237], [10.8946, -2.8889, 9.2237], [16.3419, -2.8889, 6.5], [8.171, 0.963, 6.5], [9.5328, 6.7407, 7.8618], [17.7038, -0.963, 7.8618], [8.171, 0.963, 9.2237], [16.3419, -2.8889, 9.2237], [10.8946, 4.8148, 6.5], [13.6183, 0.963, 6.5], [4.0855, -0.963, 7.8618], [1.3618, -0.963, 7.8618], [13.6183, 0.963, 9.2237], [10.8946, 4.8148, 9.2237], [5.4473, -2.8889, 6.5], [19.0656, 0.963, 6.5], [9.5328, -0.963, 7.8618], [6.8091, -0.963, 7.8618], [19.0656, 0.963, 9.2237], [5.4473, -2.8889, 9.2237], [10.8946, -5.7777, 7.8618], [13.6183, -3.8518, 7.8618], [5.4473, 1.9259, 7.8618], [8.171, 3.8518, 7.8618], [10.8946, 1.9259, 7.8618], [13.6183, 3.8518, 7.8618], [16.3419, 1.9259, 7.8618], [8.171, -3.8518, 7.8618], [12.255, -4.8139, 10.6004], [4.087, 2.8897, 10.6004], [10.8997, -2.8993, 11.9757], [2.7237, 0.9608, 11.942], [14.9806, -0.9641, 13.322], [12.256, -0.9641, 13.322], [2.7237, 0.8761, 14.7459], [10.9626, -2.9059, 14.8838], [2.7237, 2.9829, 16.1639], [6.8102, 2.8894, 10.6052], [9.5348, 2.8878, 10.598], [16.337, -2.8993, 11.9757], [8.1761, 0.9516, 11.9628], [9.5352, 6.7489, 13.3341], [17.6976, -0.9871, 13.3425], [8.182, 0.9019, 14.8088], [16.274, -2.9059, 14.8838], [6.8315, 2.8786, 16.0027], [9.5339, 2.8874, 15.9911], [12.2583, 2.8912, 10.5934], [14.9783, 2.8912, 10.5934], [10.8964, 4.8169, 11.957], [13.6183, 0.9607, 11.9527], [4.0922, -0.962, 13.317], [1.3552, -0.962, 13.317], [13.6183, 0.9582, 14.7777], [10.8979, 4.8731, 14.819], [12.2487, 2.8934, 16.013], [14.9879, 2.8934, 16.013], [6.8071, -4.8159, 10.598], [9.5318, -4.8143, 10.6052], [5.4455, -2.8868, 11.957], [19.0605, 0.9516, 11.9628], [9.5391, -0.9871, 13.3425], [6.8068, -0.9548, 13.3342], [19.0546, 0.9019, 14.8088], [5.4441, -2.8305, 14.819], [6.8081, -4.8162, 15.9911], [9.5105, -4.825, 16.0028], [13.6183, -1.9407, 10.6198], [10.8909, -7.687, 10.6217], [10.8865, -5.7666, 13.3253], [13.6183, -3.819, 13.2822], [13.6183, -1.8316, 15.9601], [10.917, -7.606, 15.9481], [8.1679, 5.7608, 10.6208], [5.451, 0.0166, 10.6217], [5.4555, 1.9371, 13.3253], [8.1856, 3.8544, 13.293], [8.1568, 5.6897, 15.9282], [5.4249, 0.0977, 15.9482], [13.6183, 5.7594, 10.6153], [10.8991, 0.0139, 10.6157], [10.9078, 1.9201, 13.2873], [13.6183, 3.858, 13.3016], [13.6183, 5.7018, 15.9185], [10.8779, 0.0733, 15.9026], [8.1741, -1.9429, 10.6208], [16.3375, 0.0139, 10.6157], [16.3288, 1.9202, 13.2873], [8.1564, -3.8492, 13.2931], [8.1852, -2.014, 15.9283], [16.3587, 0.0733, 15.9025]]}}}, "across [-110]": {"the hops in one period of r²SCAN's route, each in some orientation and sense": [11, 8, 10, 9, 7, 5, 5, 6], "limiting hop": {"r²SCAN": 11, "PBEsol": 11, "RPBE": 11}, "migration barrier, eV": {"r²SCAN": 2.41, "PBEsol": 2.16, "RPBE": 2.09, "spread": "0.32 eV, or 15% of their mean size"}, "form 1 isn't on this route, whose barrier from its own lowest form is, in eV": {"r²SCAN": 2.32, "PBEsol": 2.1, "RPBE": 2.01}, "activation energy, with its formation, eV": {"r²SCAN": 3.19, "PBEsol": 3.0, "RPBE": 2.78, "spread": "0.41 eV, or 14% of their mean size"}, "rates": {"r²SCAN unstable mode, i THz": 2.4, "r²SCAN Vineyard prefactor from form 1, in the fixed cell, THz": 26.0, "log10 of the passages over one such saddle each way, per second, over the number of defects in the lowest form": {"100 °C": {"r²SCAN": -19.1, "PBEsol": -15.8, "RPBE": -14.8, "spread": 4.3}, "300 °C": {"r²SCAN": -7.8, "PBEsol": -5.6, "RPBE": -4.9, "spread": 2.9}, "400 °C": {"r²SCAN": -4.6, "PBEsol": -2.8, "RPBE": -2.2, "spread": 2.4}}}, "log10 of the defect's own diffusion coefficient at 300 °C, in cm²/s": {"r²SCAN": -22.1, "PBEsol": -19.9, "RPBE": -19.3}, "log10 of δD, in cm³/s": {"100 °C": {"r²SCAN": -50.5, "PBEsol": -47.9, "RPBE": -44.9, "spread": 5.6}, "300 °C": {"r²SCAN": -35.5, "PBEsol": -33.8, "RPBE": -31.9, "spread": 3.6}, "400 °C": {"r²SCAN": -31.3, "PBEsol": -29.9, "RPBE": -28.3, "spread": 3.0}}, "limiting saddle, in r²SCAN": {"moving atoms": [{"element": "Al", "off the straight line": 0.47, "neighbours": {"Al": "1 at 2.62, 1 at 2.82", "Lu": "2 at 3.01, 1 at 3.11"}}], "structure": {"elements, in order": "Al24Lu8Al39Lu24", "positions": [[10.8946, -2.8889, 6.5], [2.7237, 0.963, 6.5], [14.9801, -0.963, 7.8618], [12.2565, -0.963, 7.8618], [2.7237, 0.963, 9.2237], [10.8946, -2.8889, 9.2237], [16.3419, -2.8889, 6.5], [8.171, 0.963, 6.5], [9.5328, 6.7407, 7.8618], [17.7038, -0.963, 7.8618], [8.171, 0.963, 9.2237], [16.3419, -2.8889, 9.2237], [10.8946, 4.8148, 6.5], [13.6183, 0.963, 6.5], [4.0855, -0.963, 7.8618], [1.3618, -0.963, 7.8618], [13.6183, 0.963, 9.2237], [10.8946, 4.8148, 9.2237], [5.4473, -2.8889, 6.5], [19.0656, 0.963, 6.5], [9.5328, -0.963, 7.8618], [6.8091, -0.963, 7.8618], [19.0656, 0.963, 9.2237], [5.4473, -2.8889, 9.2237], [10.8946, -5.7777, 7.8618], [13.6183, -3.8518, 7.8618], [5.4473, 1.9259, 7.8618], [8.171, 3.8518, 7.8618], [10.8946, 1.9259, 7.8618], [13.6183, 3.8518, 7.8618], [16.3419, 1.9259, 7.8618], [8.171, -3.8518, 7.8618], [12.2549, -4.82, 10.6048], [4.0771, 2.8869, 10.6024], [10.9044, -2.886, 11.9671], [2.7086, 0.9591, 11.9976], [14.9769, -0.9494, 13.3227], [12.2642, -0.9453, 13.3218], [10.8691, -2.7943, 14.8344], [12.1685, -4.7841, 16.0233], [4.1486, 2.8796, 16.022], [6.7992, 2.8884, 10.5914], [9.5307, 2.8852, 10.5875], [16.321, -2.8843, 11.9672], [8.1787, 0.9755, 11.9495], [9.5078, 6.6884, 13.3836], [17.684, -0.9445, 13.3293], [8.1919, 0.9572, 14.7878], [16.3509, -2.8271, 14.8334], [6.8796, 2.9149, 16.0101], [9.6241, 3.0805, 15.8335], [12.2616, 2.8938, 10.6023], [14.9844, 2.8959, 10.602], [10.8753, 4.8107, 11.9512], [13.6268, 0.9778, 11.9609], [4.1623, -0.9516, 13.2319], [1.2901, -1.024, 13.2303], [13.6402, 0.9676, 14.8135], [12.6175, 5.5566, 15.781], [12.2542, 2.963, 15.9387], [15.0183, 2.9147, 16.0024], [6.8124, -4.8243, 10.5908], [9.5374, -4.8193, 10.5976], [5.4688, -2.8858, 11.9536], [19.0733, 0.953, 11.9689], [9.5481, -0.9397, 13.3084], [6.8479, -0.961, 13.3029], [19.0212, 0.9546, 14.796], [5.4822, -2.8629, 14.744], [6.7871, -4.7652, 16.025], [9.45, -4.75, 16.0121], [13.6189, -1.9492, 10.6229], [10.8724, -7.6712, 10.5941], [10.8629, -5.8107, 13.3447], [13.609, -3.8316, 13.3279], [13.6057, -1.9727, 15.9324], [10.6918, -7.5574, 16.1292], [8.1516, 5.7587, 10.6124], [5.4724, 0.03, 10.5876], [5.453, 1.8967, 13.3254], [8.1175, 3.8744, 13.2625], [8.1208, 5.7356, 15.9433], [5.5752, 0.0026, 16.0021], [13.6234, 5.7487, 10.5966], [10.9006, 0.0116, 10.6126], [10.9062, 1.9091, 13.2578], [13.6837, 3.9281, 13.3606], [13.5566, 8.3318, 15.0878], [10.9075, 0.1605, 15.906], [8.1866, -1.949, 10.6053], [16.3365, 0.0184, 10.6189], [16.3513, 1.9418, 13.2922], [8.1995, -3.8422, 13.2739], [8.1729, -1.9552, 15.903], [16.3401, 0.0934, 15.9389]]}}}}, "for reference, copper's vacancy on (111), calculated alike": {"migration barrier, eV": {"r²SCAN": 0.74, "PBEsol": 0.75, "RPBE": 0.63}, "activation energy, with its formation, eV": {"r²SCAN": 1.61, "PBEsol": 1.68, "RPBE": 1.35}}, "doubts": ["Some of these results are doubtful; see the notes after them."], "notes_on_the_results": {"doubts": ["The search found other magnetic states, lower by up to 0.08 eV in r²SCAN. Their energies are used, but their structures weren't relaxed again. r²SCAN tends to overstate metals' magnetism.", "In r²SCAN the coarse mesh showed a lower electronic state, which wasn't solved on the fine one.", "In r²SCAN the Al adatom on (110) forms for under 0.15 eV, so in equilibrium this face wouldn't stay as it was cut."]}, "run_times": ["r²SCAN relaxation of the crystal, and its stresses in each functional, in the DFT code (6 atoms): 44 s on 16 vCPUs (AMD EPYC).", "r²SCAN relaxation of the clean face in the DFT code (24 atoms): 13 s on 16 vCPUs (AMD EPYC).", "r²SCAN relaxation, 11 runs (95 to 96 atoms): 35 to 332 s each on 16 vCPUs (AMD EPYC, Intel Xeon).", "r²SCAN single point, with a search for lower electronic states, in the DFT code, in which at least one calculation stopped for want of memory (96 atoms): 1,178 s on 16 vCPUs (AMD EPYC).", "r²SCAN single point, with a search for lower electronic states, in the DFT code, 21 runs (95 to 96 atoms): 52 to 125 s each on one H100.", "PBEsol single point, with a search for lower electronic states, in the DFT code, 21 runs (95 to 96 atoms): 14 to 23 s each on one H100.", "RPBE single point, with a search for lower electronic states, in the DFT code, 21 runs (95 to 96 atoms): 15 to 27 s each on one H100.", "r²SCAN vibrations in the DFT code (96 atoms): 47 s on one H100.", "search for forms and paths on a learned potential (95 atoms): 812 s on 16 vCPUs (AMD EPYC).", "r²SCAN single points on proposed structures in the DFT code, 5 runs (95 atoms): 216 to 370 s each on 16 vCPUs (AMD EPYC, Intel Xeon).", "r²SCAN climbing-image elastic band in the DFT code, 10 runs (95 atoms): 391 to 1,158 s each on 16 vCPUs (AMD EPYC, Intel Xeon).", "r²SCAN climbing-image elastic band in the DFT code, 3 runs (95 atoms): 19 to 25 s each on one H100.", "r²SCAN vibrations, for some of the atoms, in the DFT code, 11 runs (95 atoms): 84 to 132 s each on one H100."]}